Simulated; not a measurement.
{"formula": "C11H9FN2O2", "space_group": "P-1", "property": "relaxed structure and formation energy", "method": {"name": "r²SCAN+rVV10", "program": "dft", "known_error": "On molecular and organic crystals with hydrogen in our tests, none with a Hubbard U, it put 14 formation energies 0.1 eV per atom below their measured enthalpies, and made volumes 5% too small, on average. Its competing phases and elements may have used any of our builds. Put on one zero, their energies agreed within 0.13 meV per atom in nine of ten, but about one magnetic run in fifty ended in another state."}, "notes": ["The hull is built from a list of measured and predicted phases of these elements, in the same method. Most of those were relaxed by a learned potential and then loosely by DFT, which in a few left the potential's cell as it was.", "The formation energy leaves out zero-point energy, which matters with so much hydrogen, and in our tests those of compounds rich in N–H bonds lay 0.06 to 0.19 eV per atom below their measured enthalpies.", "The cohesive energy is relative to free atoms, and not to free molecules.", "An organic compound can lie far above the hull and still keep, since its bonds change only over high barriers.", "The groups are judged by their atoms' distances, and leave out bonds to metals.", "A label such as C1 counts that element's sites, in the structure's order.", "The formation energy is relative to graphite, H₂ molecules, O₂ molecules, N₂ molecules and F₂ molecules.", "Our list of phases has no other structure of this formula, so none was compared.", "In a crystal of molecules, the gap in r²SCAN+rVV10 was typically 35 to 45% narrower than by G₀W₀ in our tests."], "values": {"formation_energy_eV_per_atom": -0.274, "energy_above_hull_meV_per_atom": 248, "cohesive_energy_eV_per_atom": 5.15, "band_gap_eV": 3.39, "gap_is_direct": true, "least_direct_gap_eV": 3.39, "density_g_per_cm3": 1.58, "volume_Å3_per_atom": 9.28, "magnetic_order": "none", "covalent_groups_of_non_metals_per_formula_unit": {"C11H9FN2O2": 1}, "dimensions_of_bonding": 0, "is_polar": false, "nearest_neighbours_Å": {"H–N": 1.04, "C–H": 1.08, "C–O": 1.23, "C–F": 1.34, "C–C": 1.35, "C–N": 1.37}, "neighbours": {"C1": "1 H at 1.08 Å, 1 C at 1.35 Å and 1 N at 1.37 Å (C–C–N 121°)", "C2": "1 F at 1.34 Å and 2 C at 1.35 and 1.44 Å", "C3": "1 O at 1.23 Å, 1 N at 1.39 Å and 1 C at 1.44 Å", "C4": "2 H at 1.09 Å (108° apart), 1 N at 1.47 Å and 1 C at 1.51 Å (N–C–C 113°)", "C5, C6, C9, C10 and C11": "1 H at 1.08 to 1.09 Å and 2 C at 1.39 Å (C–C–C 119 to 120°)", "C7": "1 O at 1.23 Å and 2 N at 1.37 and 1.38 Å", "C8": "3 C (2 at 1.39 and 1 at 1.51 Å)", "H1, H2, H3, H4, H5, H6, H8 and H9": "1 C at 1.08 to 1.09 Å", "H7": "1 N at 1.04 Å, facing 1 O at 1.75 Å (N–H···O 174°)", "O1 and O2": "1 C at 1.23 Å", "N1": "3 C (1 at 1.37, 1 at 1.38 and 1 at 1.47 Å)", "N2": "1 H at 1.04 Å and 2 C at 1.37 and 1.39 Å (C–N–C 127°)", "F": "1 C at 1.34 Å"}, "lowest_mixture_of_other_formulas": [{"formula": "C", "share_of_atoms": 0.42}, {"formula": "(NH4)2CO3·H2O", "space_group": "Pnma", "share_of_atoms": 0.34, "formation_energy_eV_per_atom": -0.855, "structure_is_from": "OQMD"}, {"formula": "NH4F", "space_group": "P-43m", "share_of_atoms": 0.24, "formation_energy_eV_per_atom": -0.962, "structure_is_from": "our own calculations"}], "energy_above_that_mixture_meV_per_atom": 248}, "structure": {"cell": {"a": 5.845, "b": 8.368, "c": 10.089, "alpha": 107.42, "beta": 93.32, "gamma": 97.67}, "sites": [["C", "2i", 0.0357, 0.145, 0.2725], ["C", "2i", 0.0731, 0.9889, 0.2705], ["C", "2i", 0.0712, 0.1122, 0.6641], ["C", "2i", 0.1926, 0.6202, 0.6676], ["C", "2i", 0.257, 0.3635, 0.0237], ["C", "2i", 0.2919, 0.4907, 0.1521], ["C", "2i", 0.2984, 0.8761, 0.6036], ["C", "2i", 0.3874, 0.6298, 0.7757], ["C", "2i", 0.4009, 0.2404, -0.0041], ["C", "2i", 0.4216, 0.7561, 0.9048], ["C", "2i", 0.4674, 0.493, 0.2522], ["H", "2i", 0.0316, 0.553, 0.6873], ["H", "2i", 0.1485, 0.2236, 0.2274], ["H", "2i", 0.1213, 0.3619, 0.9451], ["H", "2i", 0.1829, 0.5886, 0.1765], ["H", "2i", 0.2333, 0.5515, 0.5638], ["H", "2i", 0.31, 0.8525, 0.9294], ["H", "2i", 0.3627, 0.0967, 0.5554], ["H", "2i", 0.379, 0.1424, 0.8956], ["H", "2i", 0.4915, 0.591, 0.3527], ["O", "2i", 0.0413, 0.2508, 0.6549], ["O", "2i", 0.4625, 0.8156, 0.5479], ["N", "2i", 0.1475, 0.7879, 0.6664], ["N", "2i", 0.2542, 0.034, 0.6078], ["F", "2i", 0.2532, 0.9238, 0.2113]], "relaxed_in": "r²SCAN+rVV10", "before_relaxation": {"source": "a measured one from the Crystallography Open Database", "space_group": "P-1", "cell": {"a": 5.976, "b": 8.508, "c": 10.316, "alpha": 106.63, "beta": 93.5, "gamma": 96.42}, "sites": [["C", "2i", 0.0211, 0.141, 0.2742], ["C", "2i", 0.0592, 0.9899, 0.2717], ["C", "2i", 0.0781, 0.1105, 0.6646], ["C", "2i", 0.2069, 0.6256, 0.6673], ["C", "2i", 0.2624, 0.3677, 0.0318], ["C", "2i", 0.2905, 0.4873, 0.1554], ["C", "2i", 0.3017, 0.8761, 0.6021], ["C", "2i", 0.3962, 0.6327, 0.7727], ["C", "2i", 0.4042, 0.2479, 0.0056], ["C", "2i", 0.4266, 0.7512, 0.8975], ["C", "2i", 0.4595, 0.4874, 0.2531], ["H", "2i", 0.0712, 0.5648, 0.6856], ["H", "2i", 0.1173, 0.2023, 0.2337], ["H", "2i", 0.1484, 0.3676, 0.9663], ["H", "2i", 0.1954, 0.5687, 0.1736], ["H", "2i", 0.2462, 0.5654, 0.5785], ["H", "2i", 0.3309, 0.8322, 0.9167], ["H", "2i", 0.3458, 0.0874, 0.5696], ["H", "2i", 0.3856, 0.1662, 0.9222], ["H", "2i", 0.4767, 0.5686, 0.3368], ["O", "2i", 0.049, 0.2472, 0.6584], ["O", "2i", 0.4609, 0.8176, 0.546], ["N", "2i", 0.1583, 0.7908, 0.6644], ["N", "2i", 0.2547, 0.0319, 0.6069], ["F", "2i", 0.2351, 0.9242, 0.2119]]}}, "measured": ["Measured at 298 K: a = 5.976 Å, b = 8.508 Å, c = 10.316 Å, α = 106.63°, β = 93.50° and γ = 96.42° (Ding et al., Zeitschrift für Kristallographie - New Crystal Structures 221, 83, 2006; COD 8101930). The relaxed volume is 6.6% smaller. In the measured cell, the relaxed fractional coordinates put every atom but H within 0.11 Å of its measured place, and every H within 0.29 Å. A measured place of H is often rough, above all where it was found with X-rays, which hardly see H and put it too near the atom that it is bonded to."], "notes_on_the_results": {"notes": ["DFT reaches this structure both by itself and after a learned potential has taken the relaxation's first steps. No distortion of lower symmetry was looked for, except any that an order of spins or orbitals brings, so the crystal may be unstable against one.", "Its volume ends 7% smaller than in the measured structure from which it began. The calculation leaves out thermal and zero-point expansion.", "The strongest bonds, judged by their lengths, form separate C₁₁H₉O₂N₂F groups, and the shortest contact between those is H–O at 1.75 Å. Between atoms other than H it is O–N at 2.78 Å.", "The NH₄F in the mixture lies 11 meV per atom below a measured form, which is in space group P6_3mc (COD 2107259).", "No moments survive from a start with parallel spins.", "The band gap is direct, at the zone-boundary point k = (0, 0.5, −0.5). Here k is in the reciprocal axes of the conventional cell."]}, "run_times": {"relaxation_and_ground_state": ["The learned potential PET-MAD, first guess at the structure, which DFT may not use (50 atoms): 19 s on 4 vCPUs (Intel Xeon).", "r²SCAN+rVV10 single point, 2 runs (50 atoms, 24 k-points, spin-polarised): 12 to 17 s each on 16 vCPUs (AMD EPYC).", "r²SCAN+rVV10 relaxation, 4 runs (50 atoms): from 17 s (18 k-points, 7 steps) to 41 s (24 k-points, 16 steps) on 16 vCPUs (AMD EPYC), summing to 1.7 min.", "r²SCAN+rVV10 single point with band energies, 3 runs (50 atoms, 24 k-points): from 9 s (bands at 24 k-points) to 22 s (bands at 118 k-points) on 16 vCPUs (AMD EPYC), summing to 45 s.", "Together these used 48 vCPU-minutes."]}}